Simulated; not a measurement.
{"formula": "La4N2S3", "space_group": "C2/m", "property": "lattice thermal conductivity", "of": {"temperature_K": 600}, "method": {"name": "the phonons' Boltzmann equation with three-phonon, four-phonon and isotope scattering, and wave-like tunnelling between branches, on forces from r²SCAN+rVV10", "program": "The DFT code, phono3py 4.13 and FourPhonon 1.3, with our own scripts for the force constants", "known_error": "In our test of r²SCAN near 300 K on 44 crystals that are bonded in three dimensions, it lay typically 13% above single crystals' measured values and 50% above polycrystals', and one in ten was off by a factor of 2."}, "notes": ["The crystal is taken as perfectly ordered, and any mixing of its elements on one kind of site, as in a solid solution, would usually lower the conductivity, and greatly if their masses differ widely.", "The conductivity is a mean over directions, for the perfect lattice as it is at 0 K, whether or not that survives to this temperature.", "The force constants were fitted to the forces in 158 randomly displaced supercells, with Born charges found by perturbation theory with r²SCAN.", "The strongest bonds set the cubic forces' share, which says little of a loosely held atom.", "The carriers' medians are weighted by the heat that each mode carries, and that of the free path needn't be the product of the other two. These medians follow whichever modes still carry the heat, so more scattering can raise them.", "Branches are counted from the lowest at each wavevector.", "The phonons' mesh has 1,050 wavevectors, and a listed mode's share of the heat is that of all its equivalent wavevectors together. The modes nearest Γ also stand for the longer waves that the mesh misses, so their shares, and those of the lowest frequencies, depend on the mesh.", "Tunnelling between branches is in the conductivity, and is left out of the shares of the heat and of the medians.", "An element's sites are numbered in the order in which the structure lists them.", "Wavevectors q are in the reciprocal axes of the conventional cell.", "The remaining notes are on the crystal's structure and ground state.", "The gap in r²SCAN+rVV10 is typically 20 to 30% too narrow, by our tests."], "caution": "The crystal's structure or ground state is in some doubt; see the notes after the results.", "values": {"conductivity_W_per_m_K": 3.1, "conductivity_by_axis_W_per_m_K": {"a": 2.3, "b": 4.2, "c": 2.9}, "principal_conductivities_W_per_m_K": [2.1, 3.0, 4.2], "isotopically_pure_conductivity_W_per_m_K": 3.1, "conductivity_in_100_nm_grains_W_per_m_K": 2.3, "conductivity_by_axis_within_one_100_nm_grain_W_per_m_K": {"a": 1.6, "b": 3.3, "c": 2.0}, "frequency_below_which_heat_is_carried_in_100_nm_grains_cm-1": {"50%": 62, "90%": 193}, "percent_of_heat_by_the_lowest_three_branches_in_100_nm_grains": 67, "lattice_thermal_diffusivity_mm2_per_s": 1.9, "isochoric_heat_capacity_MJ_per_m3_K": 1.62, "heat_carriers": {"median_free_path_nm": 22, "median_speed_km_per_s": 2.3, "median_lifetime_ps": 8.9, "percent_of_heat_capacity_that_carries_half_the_heat": 1.7}, "frequency_below_which_heat_is_carried_cm-1": {"50%": 54, "90%": 120}, "percent_of_heat_by_frequency_cm-1": {"0 to 50": 45, "50 to 100": 41, "100 to 150": 6, "150 to 200": 1, "200 to 250": 1, "250 to 300": 0, "300 to 350": 1, "350 to 400": 1, "over 400": 4}, "percent_of_heat_by_branch": {"1": 28, "2": 23, "3": 23, "4": 6, "5": 5, "6": 2, "7 to 27": 13}, "modes_that_carry_the_most_heat": [{"branch": 3, "at": "q = (1/5, 0, −1/5)", "equivalent_wavevectors": 2, "frequency_cm-1": 32, "speed_km_per_s": 5.0, "lifetime_ps": 30, "percent_of_heat": 1.7}, {"branch": 3, "at": "q = (1/5, 0, −2/35)", "equivalent_wavevectors": 2, "frequency_cm-1": 21, "speed_km_per_s": 4.7, "lifetime_ps": 37, "percent_of_heat": 1.7}, {"branch": 2, "at": "q = (1/5, 1/15, −1/5)", "equivalent_wavevectors": 4, "frequency_cm-1": 22, "speed_km_per_s": 2.5, "lifetime_ps": 65, "percent_of_heat": 1.6}, {"branch": 1, "at": "q = (0, 1/15, 0)", "equivalent_wavevectors": 2, "frequency_cm-1": 13, "speed_km_per_s": 2.3, "lifetime_ps": 130, "percent_of_heat": 1.6}, {"branch": 3, "at": "q = (0, 1/15, 1/7)", "equivalent_wavevectors": 4, "frequency_cm-1": 39, "speed_km_per_s": 4.8, "lifetime_ps": 15, "percent_of_heat": 1.3}, {"branch": 3, "at": "q = (0, 1/15, 0)", "equivalent_wavevectors": 2, "frequency_cm-1": 28, "speed_km_per_s": 5.1, "lifetime_ps": 22, "percent_of_heat": 1.3}, {"branch": 1, "at": "q = (1/5, 0, −2/35)", "equivalent_wavevectors": 2, "frequency_cm-1": 11, "speed_km_per_s": 3.0, "lifetime_ps": 65, "percent_of_heat": 1.2}, {"branch": 1, "at": "q = (1/5, 1/15, −2/35)", "equivalent_wavevectors": 4, "frequency_cm-1": 16, "speed_km_per_s": 2.2, "lifetime_ps": 62, "percent_of_heat": 1.2}], "heat_capacity_weighted_anharmonic_linewidth_percent_of_frequency": 3.4, "cubic_forces_at_classical_thermal_displacements_percent_of_harmonic": 21, "four_phonon_percent_of_heat_carrying_phonons_scattering": 11, "tunnelling_percent_of_conductivity": 6}, "structure": {"cell": {"a": 13.697, "b": 4.08, "c": 10.652, "beta": 131.17}, "sites": [["La", "4i", 0.2555, 0, 0.3609], ["La", "4i", 0.4365, 0, 0.1384], ["N", "4i", 0.349, 0, 0.6434], ["S", "2a", 0, 0, 0], ["S", "4i", 0.1597, 0, 0.7729]], "relaxed_in": "r²SCAN+rVV10", "starting_structure": "a calculated one from the Open Quantum Materials Database"}, "ground_state": {"method": "r²SCAN+rVV10", "program": "dft", "energy_above_hull_meV_per_atom": 15, "magnetic_order": "none"}, "notes_on_the_results": {"notes": ["The direction of the lowest principal value lies 12° from the normal to b and c.", "The conductivity would be 15% higher without four-phonon scattering, and 1% lower in the relaxation-time approximation.", "Our own correction for the longest sound waves, which phono3py's mesh samples poorly, gives 9% of the conductivity.", "The grains' walls are taken to scatter every phonon. The conductivity in grains includes 0.19 W/(m K) of tunnelling, which was calculated again with the walls' scattering added to the modes' widths. The values by axis within one grain include tunnelling.", "Tunnelling isn't calculated again for the mean values without four-phonon scattering and with one isotope of each element, but is held at 0.18 W/(m K).", "By the fitted force constants, the lowest optical mode at Γ is 81 cm⁻¹, with 87% of its kinetic energy on La (57% on La1 and 30% on La2) and 11% on S (11% on S2); and the lowest mode of the waves that double the cell, at q = (1, 0, 1/2), is 35 cm⁻¹, with 87% of its kinetic energy on La (55% on La1 and 32% on La2). Under 40 cm⁻¹ the fit can be off by tens of cm⁻¹, and can hide a weak instability. A mode can be low because its atoms are heavy, so these shares needn't show which atom is held most loosely.", "A separate calculation of its harmonic spectrum, by frozen waves, found no imaginary mode at its own wavevectors.", "The remaining notes are on the crystal's structure and ground state.", "The crystal lies 15 meV per atom above another structure of this formula, one from the Materials Project in space group Pnnm."]}, "run_times": {"this_property": ["Drawing of randomly displaced supercells: 2 s on 4 vCPUs (AMD EPYC).", "r²SCAN+rVV10 single point, 138 runs: from 8 s (27 atoms, 12 k-points) to 33 s (45 atoms, 12 k-points) on 16 vCPUs, summing to 29 min.", "r²SCAN+rVV10 single point, 24 runs (27 atoms): from 13 s (2×2×2 k-mesh) to 23 s (8 k-points) on 4 vCPUs (AMD EPYC), summing to 7.0 min.", "r²SCAN DFPT permittivity and Born charges with their ground state (9 atoms, 81 k-points, further k-points of its own for the field's response): 30 s on 16 vCPUs (Intel Xeon).", "phono3py and FourPhonon, phonon Boltzmann transport with three-phonon scattering and randomly sampled four-phonon processes, after a fit of force constants to given forces (9 atoms, 1,050 three-phonon q-points): 5.0 min on 16 vCPUs (AMD EPYC).", "Together these used 9.8 vCPU-hours."]}}